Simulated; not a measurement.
{"series": "Hf0.5Zr0.5O2 with n uncompensated anion vacancies, in a cell of 32 formula units, as a (001) film at -2% strain", "what_changes": "the number n", "about": "These values are gathered from the members' own records, and the series may have further members that aren't given here. A pair of members is compared in the methods that have both. The methods disagree on it if two put it in opposite orders, each by more than any stated margin, and it's otherwise too close to tell if one is within that margin. Signs are counted likewise. A percentage is null where the mean size is within the margin. Agreement between methods doesn't show that they're right.", "quantities": [{"quantity": "the monoclinic (P2₁/c) phase's energy over that of the polar phase in the film's named orientation, in meV per formula unit", "methods_and_checks": ["DFT, from structures that the learned potential PET-MAD proposed. Each semilocal functional has its own relaxations, and any other method is a single point on those of r²SCAN+rVV10. A film is a bulk cell, strained from its own composition's stress-free polar phase. This phase takes its lowest orientation on that plane in r²SCAN+rVV10, while the polar one that it's set against isn't turned. The other methods mostly keep that orientation, which needn't be their lowest. The nearest checks against measurements follow, for r²SCAN+rVV10. The tetragonal phase's energy over the monoclinic's at 0 K, against the heats of that change in hot HfO2 and ZrO2: 28% too high on 2 values (mark 30%); the change is 98% off. This missed our marks. Whether the dopants with which one lab found a high remanent polarisation (Y, La, Sr, Ba, Nd, Sm and Er) favour polar over monoclinic HfO2, at 6.25%, more than those with a low one (Al, Ga, In, Mg, Co and Ni): 42 of 42 pairs go the right way. This met our marks. The order within either group wasn't tested. Which way HfO2's phases move with more Y, Sr, Ba, Mg or Ce, against experiment: 5 of 6 go the right way. This met our marks. The wrong one is Mg's."], "members": [{"member": "n = 0 (Hf16Zr16O64)", "r²SCAN+rVV10": -31.1, "r²SCAN": -46.6, "PBEsol": -46.8, "LDA": -34.3, "HSE06": -52.9}, {"member": "n = 1 (Hf16Zr16O63)", "r²SCAN+rVV10": -25.0, "r²SCAN": -40.4, "PBEsol": -40.4, "LDA": -28.1, "HSE06": -46.4}, {"member": "n = 2 (Hf16Zr16O62)", "r²SCAN+rVV10": -23.2, "r²SCAN": -38.0, "PBEsol": -35.6, "LDA": -24.3, "HSE06": -43.2}], "agreement": {"margin": 2.0, "all methods": {"on_each_member's_sign": {"agree": 3, "disagree": 0}, "on_each_pair's_order": {"agree": 2, "disagree": 0, "too_close_to_tell": 1}}, "r²SCAN against r²SCAN+rVV10": {"on_each_member's_sign": {"agree": 3, "disagree": 0}, "on_each_pair's_order": {"agree": 2, "disagree": 0, "too_close_to_tell": 1}, "mean_difference": -15.2, "mean_absolute_difference_as_percent_of_the_mean_size": 57.6, "mean_absolute_difference_in_changes_between_members_as_percent_of_their_mean_size": 8.9}, "PBEsol against r²SCAN+rVV10": {"on_each_member's_sign": {"agree": 3, "disagree": 0}, "on_each_pair's_order": {"agree": 2, "disagree": 0, "too_close_to_tell": 1}, "mean_difference": -14.5, "mean_absolute_difference_as_percent_of_the_mean_size": 54.9, "mean_absolute_difference_in_changes_between_members_as_percent_of_their_mean_size": 41.8}, "LDA against r²SCAN+rVV10": {"on_each_member's_sign": {"agree": 3, "disagree": 0}, "on_each_pair's_order": {"agree": 2, "disagree": 0, "too_close_to_tell": 1}, "mean_difference": -2.47, "mean_absolute_difference_as_percent_of_the_mean_size": 9.3, "mean_absolute_difference_in_changes_between_members_as_percent_of_their_mean_size": 26.6}, "HSE06 against r²SCAN+rVV10": {"on_each_member's_sign": {"agree": 3, "disagree": 0}, "on_each_pair's_order": {"agree": 2, "disagree": 0, "too_close_to_tell": 1}, "mean_difference": -21.1, "mean_absolute_difference_as_percent_of_the_mean_size": 79.7, "mean_absolute_difference_in_changes_between_members_as_percent_of_their_mean_size": 22.8}}}, {"quantity": "the tetragonal (P4₂/nmc) phase's energy over that of the polar phase in the film's named orientation, in meV per formula unit", "methods_and_checks": ["DFT, from structures that the learned potential PET-MAD proposed. Each semilocal functional has its own relaxations, and any other method is a single point on those of r²SCAN+rVV10. A film is a bulk cell, strained from its own composition's stress-free polar phase. This phase takes its lowest orientation on that plane in r²SCAN+rVV10, while the polar one that it's set against isn't turned. The other methods mostly keep that orientation, which needn't be their lowest. The nearest checks against measurements follow, for r²SCAN+rVV10. The tetragonal phase's energy over the monoclinic's at 0 K, against the heats of that change in hot HfO2 and ZrO2: 28% too high on 2 values (mark 30%); the change is 98% off. This missed our marks. Whether the dopants with which one lab found a high remanent polarisation (Y, La, Sr, Ba, Nd, Sm and Er) favour polar over monoclinic HfO2, at 6.25%, more than those with a low one (Al, Ga, In, Mg, Co and Ni): 42 of 42 pairs go the right way. This met our marks. The order within either group wasn't tested. Which way HfO2's phases move with more Y, Sr, Ba, Mg or Ce, against experiment: 5 of 6 go the right way. This met our marks. The wrong one is Mg's."], "members": [{"member": "n = 0 (Hf16Zr16O64)", "r²SCAN+rVV10": 46.1, "r²SCAN": 49.9, "PBEsol": 42.4, "LDA": 29.5, "HSE06": 43.1}, {"member": "n = 1 (Hf16Zr16O63)", "r²SCAN+rVV10": 42.6, "r²SCAN": 45.4, "PBEsol": 39.5, "LDA": 26.7, "HSE06": 39.6}, {"member": "n = 2 (Hf16Zr16O62)", "r²SCAN+rVV10": 33.2, "r²SCAN": 35.7, "PBEsol": 32.1, "LDA": 18.9, "HSE06": 31.2}], "agreement": {"margin": 2.0, "all methods": {"on_each_member's_sign": {"agree": 3, "disagree": 0}, "on_each_pair's_order": {"agree": 3, "disagree": 0}}, "r²SCAN against r²SCAN+rVV10": {"on_each_member's_sign": {"agree": 3, "disagree": 0}, "on_each_pair's_order": {"agree": 3, "disagree": 0}, "mean_difference": 3.03, "mean_absolute_difference_as_percent_of_the_mean_size": 7.5, "mean_absolute_difference_in_changes_between_members_as_percent_of_their_mean_size": 10.1}, "PBEsol against r²SCAN+rVV10": {"on_each_member's_sign": {"agree": 3, "disagree": 0}, "on_each_pair's_order": {"agree": 3, "disagree": 0}, "mean_difference": -2.63, "mean_absolute_difference_as_percent_of_the_mean_size": 6.5, "mean_absolute_difference_in_changes_between_members_as_percent_of_their_mean_size": 20.2}, "LDA against r²SCAN+rVV10": {"on_each_member's_sign": {"agree": 3, "disagree": 0}, "on_each_pair's_order": {"agree": 3, "disagree": 0}, "mean_difference": -15.6, "mean_absolute_difference_as_percent_of_the_mean_size": 38.4, "mean_absolute_difference_in_changes_between_members_as_percent_of_their_mean_size": 17.8}, "HSE06 against r²SCAN+rVV10": {"on_each_member's_sign": {"agree": 3, "disagree": 0}, "on_each_pair's_order": {"agree": 3, "disagree": 0}, "mean_difference": -2.67, "mean_absolute_difference_as_percent_of_the_mean_size": 6.6, "mean_absolute_difference_in_changes_between_members_as_percent_of_their_mean_size": 7.8}}}, {"quantity": "the best-oriented polar phase's energy over that of the polar phase in the film's named orientation, in meV per formula unit", "methods_and_checks": ["DFT, from structures that the learned potential PET-MAD proposed. Each semilocal functional has its own relaxations, and any other method is a single point on those of r²SCAN+rVV10. A film is a bulk cell, strained from its own composition's stress-free polar phase. This phase takes its lowest orientation on that plane in r²SCAN+rVV10, while the polar one that it's set against isn't turned. The other methods mostly keep that orientation, which needn't be their lowest. The nearest checks against measurements follow, for r²SCAN+rVV10. The tetragonal phase's energy over the monoclinic's at 0 K, against the heats of that change in hot HfO2 and ZrO2: 28% too high on 2 values (mark 30%); the change is 98% off. This missed our marks. Whether the dopants with which one lab found a high remanent polarisation (Y, La, Sr, Ba, Nd, Sm and Er) favour polar over monoclinic HfO2, at 6.25%, more than those with a low one (Al, Ga, In, Mg, Co and Ni): 42 of 42 pairs go the right way. This met our marks. The order within either group wasn't tested. Which way HfO2's phases move with more Y, Sr, Ba, Mg or Ce, against experiment: 5 of 6 go the right way. This met our marks. The wrong one is Mg's."], "members": [{"member": "n = 0 (Hf16Zr16O64)", "r²SCAN+rVV10": -23.7, "r²SCAN": -22.2, "PBEsol": -22.6, "LDA": -24.2, "HSE06": -27.1}, {"member": "n = 1 (Hf16Zr16O63)", "r²SCAN+rVV10": -22.1, "r²SCAN": -21.4, "PBEsol": -21.3, "LDA": -22.6, "HSE06": -25.6}, {"member": "n = 2 (Hf16Zr16O62)", "r²SCAN+rVV10": -20.5, "r²SCAN": -20.3, "PBEsol": -19.8, "LDA": -20.7, "HSE06": -24.3}], "agreement": {"margin": 2.0, "all methods": {"on_each_member's_sign": {"agree": 3, "disagree": 0}, "on_each_pair's_order": {"agree": 0, "disagree": 0, "too_close_to_tell": 3}}, "r²SCAN against r²SCAN+rVV10": {"on_each_member's_sign": {"agree": 3, "disagree": 0}, "on_each_pair's_order": {"agree": 0, "disagree": 0, "too_close_to_tell": 3}, "mean_difference": 0.8, "mean_absolute_difference_as_percent_of_the_mean_size": 3.6, "mean_absolute_difference_in_changes_between_members_as_percent_of_their_mean_size": 40.6}, "PBEsol against r²SCAN+rVV10": {"on_each_member's_sign": {"agree": 3, "disagree": 0}, "on_each_pair's_order": {"agree": 1, "disagree": 0, "too_close_to_tell": 2}, "mean_difference": 0.867, "mean_absolute_difference_as_percent_of_the_mean_size": 3.9, "mean_absolute_difference_in_changes_between_members_as_percent_of_their_mean_size": 12.5}, "LDA against r²SCAN+rVV10": {"on_each_member's_sign": {"agree": 3, "disagree": 0}, "on_each_pair's_order": {"agree": 1, "disagree": 0, "too_close_to_tell": 2}, "mean_difference": -0.4, "mean_absolute_difference_as_percent_of_the_mean_size": 1.8, "mean_absolute_difference_in_changes_between_members_as_percent_of_their_mean_size": 9.4}, "HSE06 against r²SCAN+rVV10": {"on_each_member's_sign": {"agree": 3, "disagree": 0}, "on_each_pair's_order": {"agree": 1, "disagree": 0, "too_close_to_tell": 2}, "mean_difference": -3.57, "mean_absolute_difference_as_percent_of_the_mean_size": 16.1, "mean_absolute_difference_in_changes_between_members_as_percent_of_their_mean_size": 12.5}}}, {"quantity": "the polar phase's gap, in eV", "methods_and_checks": ["DFT, from structures that the learned potential PET-MAD proposed. Each semilocal functional has its own relaxations, and any other method is a single point on those of r²SCAN+rVV10. A film is a bulk cell, strained from its own composition's stress-free polar phase. The gap counts a defect's level. The nearest checks against measurements follow. The HSE06 gap, against a film of Hf0.5Zr0.5O2: 6% too high on 1 value (mark 10%). This met our marks."], "members": [{"member": "n = 0 (Hf16Zr16O64)", "r²SCAN+rVV10": 4.58, "r²SCAN": 4.58, "PBEsol": 4.02, "LDA": 4.03, "HSE06": 5.72}, {"member": "n = 1 (Hf16Zr16O63)", "r²SCAN+rVV10": 1.84, "r²SCAN": 1.82, "PBEsol": 1.48, "LDA": 1.44, "HSE06": 2.49}, {"member": "n = 2 (Hf16Zr16O62)", "r²SCAN+rVV10": 1.79, "r²SCAN": 1.77, "PBEsol": 1.44, "LDA": 1.4, "HSE06": 2.43}], "agreement": {"margin": 0.03, "all methods": {"on_each_member's_sign": {"agree": 3, "disagree": 0}, "on_each_pair's_order": {"agree": 3, "disagree": 0}}, "r²SCAN against r²SCAN+rVV10": {"on_each_member's_sign": {"agree": 3, "disagree": 0}, "on_each_pair's_order": {"agree": 3, "disagree": 0}, "mean_difference": -0.0133, "mean_absolute_difference_as_percent_of_the_mean_size": 0.5, "mean_absolute_difference_in_changes_between_members_as_percent_of_their_mean_size": 0.7}, "PBEsol against r²SCAN+rVV10": {"on_each_member's_sign": {"agree": 3, "disagree": 0}, "on_each_pair's_order": {"agree": 3, "disagree": 0}, "mean_difference": -0.423, "mean_absolute_difference_as_percent_of_the_mean_size": 15.5, "mean_absolute_difference_in_changes_between_members_as_percent_of_their_mean_size": 7.5}, "LDA against r²SCAN+rVV10": {"on_each_member's_sign": {"agree": 3, "disagree": 0}, "on_each_pair's_order": {"agree": 3, "disagree": 0}, "mean_difference": -0.447, "mean_absolute_difference_as_percent_of_the_mean_size": 16.3, "mean_absolute_difference_in_changes_between_members_as_percent_of_their_mean_size": 5.7}, "HSE06 against r²SCAN+rVV10": {"on_each_member's_sign": {"agree": 3, "disagree": 0}, "on_each_pair's_order": {"agree": 3, "disagree": 0}, "mean_difference": 0.81, "mean_absolute_difference_as_percent_of_the_mean_size": 29.6, "mean_absolute_difference_in_changes_between_members_as_percent_of_their_mean_size": 17.9}}}, {"quantity": "the barrier to uniform reversal by the tetragonal structure, in meV per formula unit", "methods_and_checks": ["DFT, from structures that the learned potential PET-MAD proposed. Each semilocal functional has its own relaxations, and any other method is a single point on those of r²SCAN+rVV10. A film is a bulk cell, strained from its own composition's stress-free polar phase. A barrier is its top over the starting state, so it leaves out the larger climb from any lower structure on the way. Barriers have no measured values. The nearest checks against measurements follow, for r²SCAN+rVV10. The steepest slope of a uniform reversal's energy against its polarisation, on the route where it's least, against the coercive fields along c of (111) HfO2 films with Ce, Y or Zr: 7.7 times as large on 5 values (mark 50%). This missed our marks. Films switch by nuclei and moving walls."], "members": [{"member": "n = 0 (Hf16Zr16O64)", "r²SCAN+rVV10": 66.3, "r²SCAN": 65.6, "PBEsol": 61.2, "LDA": 57.0, "HSE06": 60.9}, {"member": "n = 1 (Hf16Zr16O63)", "r²SCAN+rVV10": 63.1, "r²SCAN": 61.9, "PBEsol": 58.7, "LDA": 54.6, "HSE06": 57.6}, {"member": "n = 2 (Hf16Zr16O62)", "r²SCAN+rVV10": 65.1, "r²SCAN": 63.8, "PBEsol": 61.1, "LDA": 57.6, "HSE06": 58.6}], "agreement": {"margin": 2.0, "all methods": {"on_each_member's_sign": {"agree": 3, "disagree": 0}, "on_each_pair's_order": {"agree": 1, "disagree": 0, "too_close_to_tell": 2}}, "r²SCAN against r²SCAN+rVV10": {"on_each_member's_sign": {"agree": 3, "disagree": 0}, "on_each_pair's_order": {"agree": 1, "disagree": 0, "too_close_to_tell": 2}, "mean_difference": -1.07, "mean_absolute_difference_as_percent_of_the_mean_size": 1.6, "mean_absolute_difference_in_changes_between_members_as_percent_of_their_mean_size": 18.7}, "PBEsol against r²SCAN+rVV10": {"on_each_member's_sign": {"agree": 3, "disagree": 0}, "on_each_pair's_order": {"agree": 1, "disagree": 0, "too_close_to_tell": 2}, "mean_difference": -4.5, "mean_absolute_difference_as_percent_of_the_mean_size": 6.9, "mean_absolute_difference_in_changes_between_members_as_percent_of_their_mean_size": 34.4}, "LDA against r²SCAN+rVV10": {"on_each_member's_sign": {"agree": 3, "disagree": 0}, "on_each_pair's_order": {"agree": 1, "disagree": 0, "too_close_to_tell": 2}, "mean_difference": -8.43, "mean_absolute_difference_as_percent_of_the_mean_size": 13.0, "mean_absolute_difference_in_changes_between_members_as_percent_of_their_mean_size": 56.3}, "HSE06 against r²SCAN+rVV10": {"on_each_member's_sign": {"agree": 3, "disagree": 0}, "on_each_pair's_order": {"agree": 1, "disagree": 0, "too_close_to_tell": 2}, "mean_difference": -5.8, "mean_absolute_difference_as_percent_of_the_mean_size": 8.9, "mean_absolute_difference_in_changes_between_members_as_percent_of_their_mean_size": 34.4}}}, {"quantity": "the barrier to uniform reversal across the cation planes, in meV per formula unit", "methods_and_checks": ["DFT, from structures that the learned potential PET-MAD proposed. Each semilocal functional has its own relaxations, and any other method is a single point on those of r²SCAN+rVV10. A film is a bulk cell, strained from its own composition's stress-free polar phase. A barrier is its top over the starting state, so it leaves out the larger climb from any lower structure on the way. Barriers have no measured values. The nearest checks against measurements follow, for r²SCAN+rVV10. The steepest slope of a uniform reversal's energy against its polarisation, on the route where it's least, against the coercive fields along c of (111) HfO2 films with Ce, Y or Zr: 7.7 times as large on 5 values (mark 50%). This missed our marks. Films switch by nuclei and moving walls."], "members": [{"member": "n = 0 (Hf16Zr16O64)", "note": "Its own record lists a doubt. In LDA the band across the cation planes settled on another way than in r²SCAN+rVV10, so its top (129.6 meV per formula unit) isn't counted as this route's barrier.", "r²SCAN+rVV10": 143.3, "r²SCAN": 152.4, "PBEsol": 148.5, "HSE06": 170.1}, {"member": "n = 1 (Hf16Zr16O63)", "r²SCAN+rVV10": 123.2, "r²SCAN": 135.3, "PBEsol": 123.5, "LDA": 120.9, "HSE06": 149.1}, {"member": "n = 2 (Hf16Zr16O62)", "r²SCAN+rVV10": 118.3, "r²SCAN": 131.2, "PBEsol": 118.2, "LDA": 114.0, "HSE06": 145.5}], "agreement": {"margin": 2.0, "all methods": {"on_each_member's_sign": {"agree": 3, "disagree": 0}, "on_each_pair's_order": {"agree": 3, "disagree": 0}}, "r²SCAN against r²SCAN+rVV10": {"on_each_member's_sign": {"agree": 3, "disagree": 0}, "on_each_pair's_order": {"agree": 3, "disagree": 0}, "mean_difference": 11.4, "mean_absolute_difference_as_percent_of_the_mean_size": 8.9, "mean_absolute_difference_in_changes_between_members_as_percent_of_their_mean_size": 15.2}, "PBEsol against r²SCAN+rVV10": {"on_each_member's_sign": {"agree": 3, "disagree": 0}, "on_each_pair's_order": {"agree": 3, "disagree": 0}, "mean_difference": 1.8, "mean_absolute_difference_as_percent_of_the_mean_size": 1.5, "mean_absolute_difference_in_changes_between_members_as_percent_of_their_mean_size": 21.2}, "HSE06 against r²SCAN+rVV10": {"on_each_member's_sign": {"agree": 3, "disagree": 0}, "on_each_pair's_order": {"agree": 3, "disagree": 0}, "mean_difference": 26.6, "mean_absolute_difference_as_percent_of_the_mean_size": 20.8, "mean_absolute_difference_in_changes_between_members_as_percent_of_their_mean_size": 5.2}, "LDA against r²SCAN+rVV10": {"on_each_member's_sign": {"agree": 2, "disagree": 0}, "on_each_pair's_order": {"agree": 1, "disagree": 0}, "mean_difference": -3.3, "mean_absolute_difference_as_percent_of_the_mean_size": 2.7, "mean_absolute_difference_in_changes_between_members_as_percent_of_their_mean_size": 40.8}}}, {"quantity": "the barrier on the lowest free path found, in meV per formula unit", "methods_and_checks": ["DFT, from structures that the learned potential PET-MAD proposed. Each semilocal functional has its own relaxations, and any other method is a single point on those of r²SCAN+rVV10. A film is a bulk cell, strained from its own composition's stress-free polar phase. A barrier is its top over the starting state, so it leaves out the larger climb from any lower structure on the way. On a free path the rows of atoms needn't reverse in step, so its barrier depends on the cell's size. The main method is r²SCAN+rVV10. The other methods have only the saddle that is highest in the main one. Barriers have no measured values. The nearest checks against measurements follow, for r²SCAN+rVV10. The steepest slope of a uniform reversal's energy against its polarisation, on the route where it's least, against the coercive fields along c of (111) HfO2 films with Ce, Y or Zr: 7.7 times as large on 5 values (mark 50%). This missed our marks. Films switch by nuclei and moving walls."], "members": [{"member": "n = 0 (Hf16Zr16O64)", "note": "Its own record lists a doubt. In PET-MAD the free path passes through a structure 44 meV per formula unit below both polar states. The barrier that is given counts from the start, and the climb out of that structure is larger.", "r²SCAN+rVV10": 30.4, "r²SCAN": 30.1, "PBEsol": 28.1, "LDA": 31.6, "HSE06": 33.0}, {"member": "n = 1 (Hf16Zr16O63)", "note": "Its own record lists a doubt. In PBEsol no saddle was found near the free path's top, so it has no value there. In PET-MAD the free path passes through a structure 44 meV per formula unit below both polar states. The barrier that is given counts from the start, and the climb out of that structure is larger.", "r²SCAN+rVV10": 32.1, "r²SCAN": 32.1, "LDA": 32.7, "HSE06": 35.1}, {"member": "n = 2 (Hf16Zr16O62)", "r²SCAN+rVV10": 31.5, "r²SCAN": 32.9, "PBEsol": 30.7, "LDA": 32.1, "HSE06": 36.0}], "agreement": {"margin": 2.0, "all methods": {"on_each_member's_sign": {"agree": 3, "disagree": 0}, "on_each_pair's_order": {"agree": 0, "disagree": 0, "too_close_to_tell": 3}}, "r²SCAN against r²SCAN+rVV10": {"on_each_member's_sign": {"agree": 3, "disagree": 0}, "on_each_pair's_order": {"agree": 0, "disagree": 0, "too_close_to_tell": 3}, "mean_difference": 0.367, "mean_absolute_difference_as_percent_of_the_mean_size": 1.8, "mean_absolute_difference_in_changes_between_members_as_percent_of_their_mean_size": null}, "LDA against r²SCAN+rVV10": {"on_each_member's_sign": {"agree": 3, "disagree": 0}, "on_each_pair's_order": {"agree": 0, "disagree": 0, "too_close_to_tell": 3}, "mean_difference": 0.8, "mean_absolute_difference_as_percent_of_the_mean_size": 2.6, "mean_absolute_difference_in_changes_between_members_as_percent_of_their_mean_size": null}, "HSE06 against r²SCAN+rVV10": {"on_each_member's_sign": {"agree": 3, "disagree": 0}, "on_each_pair's_order": {"agree": 0, "disagree": 0, "too_close_to_tell": 3}, "mean_difference": 3.37, "mean_absolute_difference_as_percent_of_the_mean_size": 10.7, "mean_absolute_difference_in_changes_between_members_as_percent_of_their_mean_size": null}, "PBEsol against r²SCAN+rVV10": {"on_each_member's_sign": {"agree": 2, "disagree": 0}, "on_each_pair's_order": {"agree": 0, "disagree": 0, "too_close_to_tell": 1}, "mean_difference": -1.55, "mean_absolute_difference_as_percent_of_the_mean_size": 5.0, "mean_absolute_difference_in_changes_between_members_as_percent_of_their_mean_size": null}}}, {"quantity": "the polarisation that reverses by the tetragonal structure, in μC/cm²", "methods_and_checks": ["DFT, from structures that the learned potential PET-MAD proposed. Each semilocal functional has its own relaxations, and any other method is a single point on those of r²SCAN+rVV10. A film is a bulk cell, strained from its own composition's stress-free polar phase. The nearest checks against measurements follow, for r²SCAN+rVV10. The polarisation by the tetragonal route, against spontaneous ones inferred from Y-doped HfO2 films: 12% off on 3 values (mark 20%). This met our marks. That polarisation, against √3 times the remanent one of (111) HfO2 films with Ce, Y or Zr: 2.1 times as large on 5 values (mark 20%); the changes are 46% off; 2 of 2 go the right way. This missed our marks. A remanent value counts only the part of a film that is polar and switches."], "members": [{"member": "n = 0 (Hf16Zr16O64)", "r²SCAN+rVV10": 60.5, "r²SCAN": 58.9, "PBEsol": 60.7, "LDA": 62.1}, {"member": "n = 1 (Hf16Zr16O63)", "r²SCAN+rVV10": 60.9, "r²SCAN": 59.3, "PBEsol": 61.2, "LDA": 62.8}, {"member": "n = 2 (Hf16Zr16O62)", "r²SCAN+rVV10": 61.6, "r²SCAN": 59.9, "PBEsol": 62.0, "LDA": 63.7}], "agreement": {"margin": 0.3, "all methods": {"on_each_member's_sign": {"agree": 3, "disagree": 0}, "on_each_pair's_order": {"agree": 3, "disagree": 0}}, "r²SCAN against r²SCAN+rVV10": {"on_each_member's_sign": {"agree": 3, "disagree": 0}, "on_each_pair's_order": {"agree": 3, "disagree": 0}, "mean_difference": -1.63, "mean_absolute_difference_as_percent_of_the_mean_size": 2.7, "mean_absolute_difference_in_changes_between_members_as_percent_of_their_mean_size": 9.1}, "PBEsol against r²SCAN+rVV10": {"on_each_member's_sign": {"agree": 3, "disagree": 0}, "on_each_pair's_order": {"agree": 3, "disagree": 0}, "mean_difference": 0.3, "mean_absolute_difference_as_percent_of_the_mean_size": 0.5, "mean_absolute_difference_in_changes_between_members_as_percent_of_their_mean_size": 18.2}, "LDA against r²SCAN+rVV10": {"on_each_member's_sign": {"agree": 3, "disagree": 0}, "on_each_pair's_order": {"agree": 3, "disagree": 0}, "mean_difference": 1.87, "mean_absolute_difference_as_percent_of_the_mean_size": 3.1, "mean_absolute_difference_in_changes_between_members_as_percent_of_their_mean_size": 45.5}}}, {"quantity": "the polarisation that reverses across the cation planes, in μC/cm²", "methods_and_checks": ["DFT, from structures that the learned potential PET-MAD proposed. Each semilocal functional has its own relaxations, and any other method is a single point on those of r²SCAN+rVV10. A film is a bulk cell, strained from its own composition's stress-free polar phase. The nearest checks against measurements follow, for r²SCAN+rVV10. The polarisation by the tetragonal route, against spontaneous ones inferred from Y-doped HfO2 films: 12% off on 3 values (mark 20%). This met our marks. That polarisation, against √3 times the remanent one of (111) HfO2 films with Ce, Y or Zr: 2.1 times as large on 5 values (mark 20%); the changes are 46% off; 2 of 2 go the right way. This missed our marks. A remanent value counts only the part of a film that is polar and switches."], "members": [{"member": "n = 0 (Hf16Zr16O64)", "r²SCAN+rVV10": 65.6, "r²SCAN": 66.6, "PBEsol": 65.7, "LDA": 66.3}, {"member": "n = 1 (Hf16Zr16O63)", "r²SCAN+rVV10": 65.3, "r²SCAN": 66.2, "PBEsol": 65.3, "LDA": 65.8}, {"member": "n = 2 (Hf16Zr16O62)", "r²SCAN+rVV10": 64.8, "r²SCAN": 65.9, "PBEsol": 64.7, "LDA": 65.1}], "agreement": {"margin": 0.3, "all methods": {"on_each_member's_sign": {"agree": 3, "disagree": 0}, "on_each_pair's_order": {"agree": 1, "disagree": 0, "too_close_to_tell": 2}}, "r²SCAN against r²SCAN+rVV10": {"on_each_member's_sign": {"agree": 3, "disagree": 0}, "on_each_pair's_order": {"agree": 1, "disagree": 0, "too_close_to_tell": 2}, "mean_difference": 1.0, "mean_absolute_difference_as_percent_of_the_mean_size": 1.5, "mean_absolute_difference_in_changes_between_members_as_percent_of_their_mean_size": 25.0}, "PBEsol against r²SCAN+rVV10": {"on_each_member's_sign": {"agree": 3, "disagree": 0}, "on_each_pair's_order": {"agree": 2, "disagree": 0, "too_close_to_tell": 1}, "mean_difference": 0.0, "mean_absolute_difference_as_percent_of_the_mean_size": 0.1, "mean_absolute_difference_in_changes_between_members_as_percent_of_their_mean_size": 25.0}, "LDA against r²SCAN+rVV10": {"on_each_member's_sign": {"agree": 3, "disagree": 0}, "on_each_pair's_order": {"agree": 2, "disagree": 0, "too_close_to_tell": 1}, "mean_difference": 0.5, "mean_absolute_difference_as_percent_of_the_mean_size": 0.8, "mean_absolute_difference_in_changes_between_members_as_percent_of_their_mean_size": 50.0}}}]}